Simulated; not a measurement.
{"formula": "InSe", "space_group": "R3m", "property": "an error bar on a formation energy", "method": {"name": "BEEF-vdW's ensemble, starting from the crystal as relaxed in r²SCAN+rVV10", "program": "VASP 6.6.1", "settings": {"compare": "elements"}, "run_in": "BEEF-vdW", "as_run": ["Energies in BEEF-vdW, by VASP. Each spread is one standard deviation over its ensemble of functionals, with the structures and densities held.", "The crystal was relaxed again in BEEF-vdW, and its volume grew by 12.5%."], "by_quantity": ["formation energy: BEEF-vdW, with its ensemble's spread"], "in_general": "The crystal, its elements and competing phases are relaxed in BEEF-vdW, a trained functional with an ensemble of variants (Wellendorff et al., 2012). Of our 124 nonmagnetic compounds, 65% had a measured enthalpy within one spread. BEEF-vdW's formation enthalpies were 0.18 eV per atom too shallow for insulators, 0.12 for carbides, nitrides and borides, and about right for intermetallics. The spread misses errors that all variants share, as in NiO. VASP gives the energies, their parts, forces and stresses, and ASE makes the ensemble's members from the parts. Our own scripts step the structures to their minima, take differences between phases, and work out the members' spread and shares."}, "notes": ["Energies in BEEF-vdW, by VASP. Each spread is one standard deviation over its ensemble of functionals, with the structures and densities held.", "It wasn't set against any competing phase."], "caution": "Some of these results are doubtful; see the notes after them.", "structure": {"cell": {"a": 4.019, "c": 25.252}, "sites": [["In", "3a", 0, 0, 0], ["In", "3a", 0, 0, 0.1103], ["Se", "3a", 0, 0, 0.2832], ["Se", "3a", 0, 0, 0.4938]], "relaxed_in": "r²SCAN+rVV10", "starting_structure": "a calculated one from the Materials Project"}, "values": {"formation_energy_in_BEEF-vdW_in_eV_per_atom": "-0.522 (relaxed again to a c axis 7% longer than its ground state's)", "spread_of_the_formation_energy_over_BEEF-vdW's_ensemble_in_eV_per_atom": "0.061 (relaxed again to a c axis 7% longer than its ground state's)"}, "notes_on_the_results": {"notes": ["The crystal was relaxed again in BEEF-vdW, and its volume grew by 12.5%.", "Formation energy: −0.522 eV per atom, with a spread of 0.061, from tetragonal In (space group I4/mmm) and trigonal Se (space group P3_121).", "In BEEF-vdW the crystal relaxed again to a c axis 7% longer than its ground state's. So a difference from a value for the ground state's structure may be partly the structure's."], "on_the_method": {"uncertainty_of_the_calculation": {"formation energy": "0.06 eV per atom"}}}, "run_times": {"this_calculation": ["VASP, BEEF-vdW single point (4 atoms, 49 k-points, light settings): 15 s on 16 vCPUs (Intel Xeon).", "The learned potential PET-OMat, finite-difference Hessian to precondition DFT's relaxation, 3 runs (4 atoms): 8 to 10 s each on 4 vCPUs (AMD EPYC), summing to 26 s.", "VASP, BEEF-vdW relaxation, 3 runs (4 atoms): from 76 s (196 k-points, 3 steps) to 2.5 min (49 k-points, 5 steps) on 16 vCPUs, summing to 5.3 min.", "VASP, BEEF-vdW single point with its error ensemble, 3 runs: from 14 s (3 atoms, 288 k-points) to 25 s (4 atoms, 196 k-points) on 16 vCPUs, summing to 63 s.", "Together these used 1.8 vCPU-hours."]}}